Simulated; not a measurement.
{"step": "CCO* → C2* + O*", "covered_by": "O*, 8 in the cell, or 7.9 a nm²", "face": "Rh(111)", "about": "Part of a network of reactions for the thermal atomic layer deposition of Rh on itself. The slab was cut from the crystal at rev-vdW-DF2's lattice (a = 3.811 Å), and is 6.6 Å thick, with its lowest 50% of atoms held. In rev-vdW-DF2's tests of this slab with Cl, CO and an adatom, a finer k-mesh than the energies' moved an energy of adsorption by up to 0.01 eV (0.6%), a wider cell (where the site was the same) by 0.04 eV (2.1%), and more held layers by 0.06 eV (3.0%), where the percentages are of those energies' mean size. The clean slab has no moment in rev-vdW-DF2, but r²SCAN+rVV10 has a magnetic state that is 3 meV an atom lower, which isn't used.", "method": "Plane-wave PAW DFT in our DFT code. rev-vdW-DF2 made the structures and vibrations, from starts that learned potentials proposed, and r²SCAN+rVV10, optB88-vdW and RPBE are single points on those structures. optB88-vdW is close kin to rev-vdW-DF2, so their agreement shows little. RPBE has no dispersion, so it binds large fragments too weakly, to the slab and to each other. A star marks what is adsorbed. Energies are electronic, with no zero-point energy unless they say so. PET-MAD ran with D3 dispersion. The slab is Rh64, with its lowest 32 atoms held, in a cell of 1.01 nm² by 22.5 Å, with a dipole correction. Its k-mesh is 2×2 shifted for structures and 3×3 shifted for energies, which are extrapolated from a Gaussian smearing of 0.2 eV. Each energy had a search for lower electronic states. rev-vdW-DF2's also tested for a magnet, and the other methods have spin only where it found one. In a bond or a structure the slab's atoms are marked (s) and the layer's (l), and z is from the slab's highest atom under the layer alone. Atoms count as bonded within 1.22 times the sum of their covalent radii plus 0.1 Å, and hollows of different stacking aren't told apart. Wavenumbers are with the slab held still, so by the reduced mass the stretch of a bond to one of its atoms is too low, by up to about half where that atom is much the lighter. The layer is held still too, so the stretch of a heavy atom's bond to one of its light atoms can be several times too low. The layer's copies are spectators, and whatever the equation names is added to them. Every structure has that same count, which stay whole on the slab but are arranged anew, and its energy is taken against the layer alone, as its own search arranged it, which needn't be the lowest way. What is added can squeeze the spectators into the rest of a small cell, which can cost more than on a wide face at this coverage. Only a metal atom that is added, bare or in a complex, may bond to spectators, and not if one of its ligands is their like. Any other bond to one counts as another species, and so as another step. Whether such a layer would form, or last at a process's temperature, isn't tested here. Each reactant and product is at its lowest found, in a cell of its own with the whole layer.", "the_layer_alone_in_rev-vdW-DF2": {"copies_by_their_bonds": {"O to 3 Rh": 8}}, "search": "The learned potential PET-MAD began 18 scans and 40 guesses with the bonds half made, tried tops in 112 further arrangements of the spectators, and refined the lowest. DFT tried 2 of its lowest paths, and a lower one may exist. Moves between sites, of the spectators too, are taken to be faster than the step.", "known_errors": ["Against 15 barriers of small molecules on Ru, Rh, Ir and NiAl, derived from measurements (three are those of functionals that match molecular beams, one of them RPBE), the mean absolute error was 0.41 eV (46% of the mean size) in rev-vdW-DF2, 0.50 (55%) in r²SCAN+rVV10, 0.35 (39%) in optB88-vdW and 0.16 (18%) in RPBE. On average rev-vdW-DF2 put the 7 from the gas 0.56 eV (77%) too low, the 5 splittings on the surface 0.29 eV (31%) too low and the 3 recombinations 0.28 eV (22%) too high. In rev-vdW-DF2, 29 differences between them of over 0.2 eV (0.87 on average) were 58% off, and 86% had the right sign. So rev-vdW-DF2 missed our pass mark (0.2 eV and 25%, with differences under 50% off and 85% right in sign). RPBE met it. Trends between faces are barely tested. No measured case had a halogen, a precursor or a large ligand, or was on Mo or a silicide.", "No measured case had B, Si, P, a bare cluster or a C–C scission, and the error in an energy of formation grows with each atom.", "That check is of clean faces. Among spectators only two values were checked, water's binding among O on Ru and CO's barrier to burning among O on Rh (with 0.44 of a layer, against the measured 0.5), and the mean absolute error was 0.18 eV (20% of the mean size) in rev-vdW-DF2, 0.33 (37%) in r²SCAN+rVV10, 0.18 (21%) in optB88-vdW and 0.27 (30%) in RPBE. These are too few for a pass.", "A lower arrangement may exist. A fragment that is no step's reactant has seldom had such a start.", "Of 161 random states and tops on covered faces, a search twice as long from another seed found one lower by over 0.1 eV for 29 (18%), by 1.12 eV at most, and only a higher one for 25. It found one for 1 of the 2 that had none.", "In 14 random cases with no spin in the narrower cells, VASP's r²SCAN+rVV10 gave the saddles' heights over their two ends within 0.008 eV of this program's on average (1.0% of their mean size), and 0.04 eV at worst."], "outcome": "The top is a saddle that was converged on DFT's forces, with a negative curvature along its mode. DFT relaxations from its two sides gave the structures before and after it. Those could stop at 0.05 eV/Å, so either may be a shelf and no true minimum.", "top_above_the_reactants_eV": {"covered": {"rev-vdW-DF2": 3.55, "r²SCAN+rVV10": 3.45, "optB88-vdW": 3.66, "RPBE": 4.04, "range": "0.59 eV, 16% of their mean size (0.21 eV without RPBE)"}, "clean": {"rev-vdW-DF2": 2.68, "r²SCAN+rVV10": 2.64, "optB88-vdW": 2.77, "RPBE": 3.08}}, "top_above_the_products_eV": {"covered": {"rev-vdW-DF2": 0.78, "r²SCAN+rVV10": 0.94, "optB88-vdW": 0.78, "RPBE": 0.78, "range": "0.16 eV, 20% of their mean size (0.16 eV without RPBE)"}, "clean": {"rev-vdW-DF2": 1.74, "r²SCAN+rVV10": 1.91, "optB88-vdW": 1.75, "RPBE": 1.74}}, "reaction_energy_eV": {"covered": {"rev-vdW-DF2": 2.78, "r²SCAN+rVV10": 2.51, "optB88-vdW": 2.88, "RPBE": 3.26, "range": "0.75 eV, 26% of their mean size (0.37 eV without RPBE)", "signs": "agree"}, "clean": {"rev-vdW-DF2": 0.94, "r²SCAN+rVV10": 0.73, "optB88-vdW": 1.03, "RPBE": 1.34}}, "rise_of_the_top_from_the_clean_face_eV": {"rev-vdW-DF2": 1.98, "r²SCAN+rVV10": 1.92, "optB88-vdW": 2.0, "RPBE": 2.14, "range": "0.22 eV, 11% of their mean size (0.08 eV without RPBE)", "signs": "agree"}, "rates": {"about": "By transition-state theory, at kT/h over the highest in free energy of the top and the two sides, with no tunnelling, diffusion or count of equivalent paths. Where two fragments meet, a constant is per site, and is to be multiplied by both coverages. The adsorbate's atoms vibrate harmonically on a rigid slab, with imaginary modes and those under 50 cm⁻¹ raised to that, which understates the entropy of what is loosely bound. They leave out the layer's own vibrations and the entropy of its arrangements.", "°C": [200, 300, 400], "forward": {"rev-vdW-DF2_zero_point_change_to_the_top_eV": -0.09, "rev-vdW-DF2_prefactor_over_the_top_at_300_°C_per_s": "4.1e+11", "log10_rate_constant_per_s": {"rev-vdW-DF2": [-25.3, -18.9, -14.3], "r²SCAN+rVV10": [-24.3, -18.0, -13.6], "optB88-vdW": [-26.5, -19.8, -15.1], "RPBE": [-30.5, -23.2, -18.0], "range": [6.2, 5.2, 4.4], "range_without_RPBE": [2.2, 1.8, 1.5]}}, "backward": {"rev-vdW-DF2_zero_point_change_to_the_top_eV": -0.02, "rev-vdW-DF2_prefactor_over_the_top_at_300_°C_per_s": "6.7e+12", "log10_rate_constant_per_s": {"rev-vdW-DF2": [4.8, 6.2, 7.2], "r²SCAN+rVV10": [3.0, 4.7, 6.0], "optB88-vdW": [4.7, 6.2, 7.2], "RPBE": [4.8, 6.2, 7.2], "range": [1.8, 1.5, 1.2], "range_without_RPBE": [1.8, 1.5, 1.2]}}}, "in_rev-vdW-DF2": {"apart": {"CCO*": "C to 3 Rh", "C2*": "C to 3 Rh (×2)", "O*": "O to 3 Rh"}, "along_the_path": {"before": {"eV_against_the_top_on_the_structures_mesh": -3.4, "parting_C2–O3_Å": 1.16, "bonded": "C to 3 Rh"}, "top": {"eV_against_the_top_on_the_structures_mesh": 0.0, "parting_C2–O3_Å": 1.9, "bonded": "C to 3 Rh (×2); O to 3 Rh"}, "after": {"eV_against_the_top_on_the_structures_mesh": -0.68, "parting_C2–O3_Å": 2.64, "bonded": "C to 3 Rh (×2); O to 3 Rh"}}, "at_the_top": {"bonds_to_the_slab_Å": {"C1–Rh(s)": [2.0, 2.02, 2.06], "C2–Rh(s)": [2.02, 2.08, 2.5], "O3–Rh(s)": [2.04, 2.05, 2.33]}, "own_bonds_Å": {"C1–C2": 1.39}, "bader_charge_e": -1.01, "bader_charges_e": {"C1": -0.3, "C2": -0.06, "O3": -0.66}, "work_function_eV": {"the_layer_alone": 6.42, "with_it": 6.45}, "wavenumbers_cm-1": "471i 266 344 420 454 475 490 524 1210", "to_the_nearest_spectators_Å": ["O3–O(l) 2.87", "O3–O(l) 2.90", "C2–O(l) 2.98"], "structure_Å": "C1 0.00 0.00 1.21; C2 -1.34 0.29 1.41; O3 -2.32 -1.35 1.36; Rh(s) -1.11 -0.95 -0.25; Rh(s) 1.52 -0.75 0.14; Rh(s) 0.23 1.54 -0.07; Rh(s) -2.44 1.40 0.14; Rh(s) -2.39 -3.21 -0.04; Rh(s) -3.77 -0.80 0.04; O(l) -5.17 -1.53 1.20; O(l) -3.73 -3.87 1.21; O(l) -2.44 3.05 1.23"}}, "run_times": ["a search for a fragment's layers with the learned potential PET-MAD (84 atoms): 712 s on 16 vCPUs (AMD EPYC).", "anneals by molecular dynamics, and relaxations with a learned potential, and not DFT (72 atoms): 113 s on one shared H100.", "relaxations with a learned potential, and not DFT (72 atoms): 1 s on one shared H100.", "rev-vdW-DF2 relaxation of a slab in our DFT code, 5 runs (72 atoms): 29 to 62 s each on 16 vCPUs (AMD EPYC, Intel Xeon).", "rev-vdW-DF2 single point on a slab in our DFT code, with a search for lower electronic states, 3 runs (72 to 75 atoms): 22 to 1,166 s each on 16 vCPUs (AMD EPYC, Intel Xeon).", "a search for a fragment's poses with the learned potential PET-MAD (67 atoms): 142 s on 16 vCPUs (AMD EPYC).", "a search for a step's saddles with the learned potential PET-MAD, 2 runs (67 to 75 atoms): 554 to 2,136 s each on 16 vCPUs (AMD EPYC, Intel Xeon).", "a search for a fragment's poses among spectators with the learned potential PET-MAD (75 atoms): 218 s on 16 vCPUs (AMD EPYC).", "rev-vdW-DF2 search for a saddle and its ends in our DFT code, with the learned potential PET-MAD choosing the steps (75 atoms): 698 s on 16 vCPUs (AMD EPYC).", "r²SCAN+rVV10 single point on a slab in our DFT code, with a search for lower electronic states, 2 runs (72 to 75 atoms): 107 to 187 s each on 16 vCPUs (AMD EPYC).", "optB88-vdW single point on a slab in our DFT code, with a search for lower electronic states, 2 runs (72 to 75 atoms): 33 to 64 s each on 16 vCPUs (AMD EPYC).", "RPBE single point on a slab in our DFT code, with a search for lower electronic states, 2 runs (72 to 75 atoms): 30 to 42 s each on 16 vCPUs (AMD EPYC).", "rev-vdW-DF2 force constants of an adsorbate by finite differences in our DFT code (75 atoms): 776 s on 16 vCPUs (Intel Xeon)."]}